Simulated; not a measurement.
{"formula": "Ta5GeSi2", "space_group": "I4/mcm", "property": "optical response and colour of a metal", "method": {"name": "r²SCAN", "program": "dft", "known_error": "In our tests on 21 metals, its reflectance near 633 nm missed the measured one by 4 percentage points in the median, but by 19 to 28 in copper, TiN and AuAl₂, and in an earlier test by 38 in VN."}, "notes": ["The spectrum is that of independent particles, without local fields or spin–orbit coupling. The free electrons' damping isn't calculated, but taken as 0.1 eV. The transitions between bands are smeared by 0.1 eV, and their lifetimes, which would smooth peaks and dips, are left out.", "A reflectance is a flat surface's at normal incidence, and the colour is that of its mirror reflection in daylight. They and ε are means over polarisations. The film is free-standing and has that mean ε, and the sunlight is AM1.5G. The sphere is far smaller than the wavelength, and a value for a range is a mean over photon energy.", "The lowest plasmon is taken as the first energy at which ε₁ rises through zero with an ε₂ under 2, or under 5 if that zero is sharp. The strongest peak of energy loss can lie far higher. Over 8 eV ε₁ often grazes zero, so the plasmon can be many eV wide, and another zero could have counted. Its energy hasn't been tested against measurement."], "values": {"unscreened_plasma_energy_of_free_electrons_eV": 4.05, "least_unscreened_plasma_energy_over_polarisations_eV": 3.99, "polarisation_of_plasmon_and_onset": "none, as they are those of the mean ε", "lowest_plasmon_eV": 20.95, "interband_onset_eV": null, "reflectance_percent": {"450 nm": 46, "550 nm": 51, "633 nm": 53, "650 nm": 53}, "permittivity_at_633_nm": {"ε1": 0.91, "ε2": 20}, "interband_ε2": {"0.5 eV": 61, "0.75 eV": 45, "1 eV": 34, "1.25 eV": 33, "1.5 eV": 26, "2 eV": 20, "3 eV": 13, "5 eV": 13}, "colour_CIELAB": {"L*": 77, "a*": 0, "b*": 5, "C*": 5}, "sunlight_absorbed_by_an_opaque_piece_percent": 43, "daylight_through_a_10_nm_film_percent": 25, "width_of_hyperbolic_range_eV": 0.0, "absorption_of_a_small_sphere_in_water_um2_per_um3": {"400 to 700 nm": 15, "700 to 1350 nm": 5.1}, "mean_interband_ε2_from_800_to_2500_nm": 38}, "structure": {"cell": {"a": 6.562, "c": 11.891}, "sites": [["Ta", "4c", 0, 0, 0], ["Ta", "16l", 0.1637, 0.6637, 0.1487], ["Ge", "4a", 0, 0, 0.25], ["Si", "8h", 0.3697, 0.8697, 0]], "relaxed_in": "r²SCAN", "starting_structure": "a calculated one, made by putting other elements into a structure from the Materials Project or the Crystallography Open Database and relaxing it with the learned potential PET-OMat"}, "ground_state": {"method": "r²SCAN", "program": "dft", "energy_above_hull_meV_per_atom": 0, "magnetic_order": "none"}, "notes_on_the_results": {"notes": ["The free electrons' plasma energy is 4.05 eV (4.0 across c and 4.2 along c). The mean ε₁ first rises through zero at 1.82 eV, but with an ε₂ of 20 that is too damped to count as a plasmon. The lowest zero that is sharp, or has little loss, is the plasmon at 20.95 eV.", "The mean ε₂ of the transitions between bands is already over 1 at 0.3 eV, the lowest energy that is looked at, so no onset is given. A clear window, in which it stays under 1 just above the plasmon, is looked for only where the plasmon lies under 5 eV.", "The absorption of a small sphere of it in water has no strong, clear peak between 0.5 and 5 eV, but rises to 34 μm² per μm³ by 5 eV. The sphere's plasmon needs ε₁ near −3.5 and a small ε₂.", "From 6.80 eV to 7.23 eV, ε₁ is negative for one polarisation and positive for another, and that is the widest of several such stretches. But to count as hyperbolic it has to be larger in size than ε₂ in both, and no such range is 0.05 eV wide. Within that stretch it comes nearest at 7.08 eV, where ε is 0.38 + 9.5i across c and −0.83 + 11i along c."]}, "run_times": {"this_property": ["r²SCAN single point with independent-particle optics (16 atoms, 245 k-points, 219 bands, k·p interpolation between the k-points): 2.6 min on 4 vCPUs (AMD EPYC)."]}}